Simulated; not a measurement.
{"material": "amorphous Al₃₈Y₃₂Si₃₀ oxynitride with 13% N", "nominal_atomic_percent": {"Al": 14.91, "N": 7.9, "O": 52.87, "Si": 11.77, "Y": 12.55}, "how_its_cells_were_made": "The learned potential PET-MAD-S 1.6 cooled 6 melts of about 102 atoms (starting temperature 3800 to 4300 K) at 84 to 94 K/ps, with its pressure corrected to DFT's, to 45% of their starting temperature, and then to 300 K in a few ps. VASP, in r²SCAN+rVV10 without spin, then relaxed each glass's atoms and volume at 0 K. Springs kept the hot anions from pairing. So fast a quench leaves more disorder than a real glass has, and the composition may really crystallise or unmix.", "cell": "Number 2 of 6. One cell's values scatter about the glass's.", "atoms_in_the_cell": {"Al": 15, "N": 8, "O": 54, "Si": 12, "Y": 13}, "structure": {"method": "A learned potential's quench, last relaxed in r²SCAN+rVV10 by our DFT code.", "cubic_cell_side_angstrom": 10.821, "positions_angstrom": {"Al": [[3.87, 10.04, 9.36], [0.54, 3.34, 2.75], [3.03, 7.38, 0.45], [0.22, 0.4, 2.14], [9.3, 6.84, 3.0], [6.93, 7.87, 9.9], [5.04, 9.28, 0.94], [2.78, 5.26, 7.53], [2.09, 0.91, 4.3], [1.0, 7.07, 8.96], [0.44, 9.57, 10.36], [7.1, 2.85, 5.06], [9.28, 4.53, 4.76], [3.05, 3.92, 4.5], [9.33, 6.94, 0.29]], "N": [[4.21, 6.41, 7.2], [8.45, 9.78, 6.07], [5.02, 0.03, 10.68], [3.52, 2.12, 4.38], [8.19, 6.27, 1.71], [0.71, 0.38, 0.39], [6.59, 8.33, 0.75], [5.43, 8.44, 5.61]], "O": [[10.13, 5.91, 4.22], [3.92, 8.58, 10.29], [0.09, 9.61, 2.71], [5.53, 3.1, 5.78], [9.78, 4.23, 6.43], [1.24, 6.14, 7.49], [6.06, 7.56, 8.46], [0.36, 3.53, 1.03], [7.55, 4.52, 4.65], [7.68, 9.25, 9.05], [9.43, 1.11, 2.01], [1.49, 8.49, 0.7], [2.9, 2.09, 0.51], [6.28, 0.93, 8.43], [9.67, 3.3, 3.49], [1.63, 4.35, 3.6], [4.81, 3.57, 1.85], [6.36, 7.56, 3.42], [8.03, 2.31, 6.42], [7.37, 1.96, 3.54], [9.88, 10.81, 9.17], [2.77, 8.11, 5.76], [8.26, 6.94, 6.26], [2.29, 6.38, 9.94], [2.81, 10.65, 3.13], [0.82, 8.82, 8.81], [10.51, 1.77, 7.21], [5.7, 0.49, 5.34], [6.14, 2.57, 10.27], [10.34, 6.43, 9.69], [7.9, 6.39, 9.96], [8.79, 8.22, 3.97], [4.17, 9.39, 7.74], [5.29, 5.14, 9.59], [5.63, 5.89, 1.68], [2.53, 0.39, 9.18], [10.52, 7.16, 1.76], [6.59, 5.13, 7.45], [3.97, 8.08, 1.81], [0.93, 1.65, 3.18], [1.07, 2.45, 9.53], [10.61, 8.17, 6.0], [8.99, 3.42, 8.74], [5.39, 10.22, 2.56], [4.23, 5.2, 3.91], [1.74, 7.67, 3.33], [1.51, 0.47, 5.88], [9.54, 8.94, 0.01], [2.44, 4.27, 6.1], [4.0, 1.65, 7.09], [8.27, 3.16, 1.2], [3.14, 3.88, 8.58], [3.11, 5.62, 1.36], [7.83, 0.51, 10.62]], "Si": [[0.82, 8.29, 2.19], [1.87, 1.27, 10.39], [6.73, 7.13, 1.9], [4.64, 1.7, 5.6], [9.32, 2.82, 7.22], [4.35, 5.07, 2.26], [9.02, 8.27, 5.61], [8.6, 2.37, 2.57], [4.12, 8.12, 6.67], [8.69, 10.08, 9.97], [6.28, 0.95, 10.06], [5.49, 6.07, 8.28]], "Y": [[8.86, 5.7, 8.05], [6.74, 4.49, 0.41], [6.48, 9.91, 7.19], [6.16, 6.24, 5.31], [6.92, 9.72, 4.04], [9.84, 2.18, 10.56], [5.39, 3.09, 8.18], [3.72, 8.8, 3.77], [1.2, 6.6, 5.23], [4.28, 1.31, 2.1], [1.92, 2.21, 7.4], [2.2, 4.23, 10.67], [10.67, 10.25, 7.01]]}}, "density": {"method": "The volume that VASP's r²SCAN+rVV10 gave after the learned potential's quench.", "known_error": "It was 4% from the measured density (root mean square) in 45 oxide glasses and dense films.", "g_per_cm3": 3.77}, "thermal_conductivity": {"method": "Calculated by the harmonic theory of Allen and Feldman, in r²SCAN+rVV10 without spin, by our plane-wave PAW DFT code. That relaxed the cell's atoms again at its volume, to 0.003 eV/Å, and found its force constants by perturbation theory, at 500 eV and Γ. They were interpolated to 4×4×4 wavevectors, with the long-ranged forces of the Born charges. A mode's diffusivity sums its couplings to the others by the heat flux, and we gave that sum's delta function a Gaussian's standard deviation of 1.3 meV, which is four spacings of the lower half of the modes. The modes have Bose–Einstein statistics, and the structure is frozen at every temperature. Anharmonicity, the long free paths of sound waves, any electrons' heat and a film's interfaces are left out.", "known_error": "It usually reads low, and it failed its check on films. For about 55 bulk oxide glasses at room temperature, it gave a median 0.8 of the measured value, and 0.65 to 1.1 for eight in ten. About a quarter of those were measured as diffusivities, which we multiplied by our own heat capacities. For 19 oxide and nitride films the median was 0.8 too, but that range was 0.5 to 1.6, and it predicted the changes between one laboratory's films no better than assuming none. In–Zn and In–Ga–Zn oxides read 0.45 to 0.75, and no oxide of Hf or Zr could be checked. Other temperatures are nearly unchecked, and the cold values can be much lower still, as Si₃N₄'s was at 100 K.", "at_300_k_w_per_m_k": 0.896, "along_x_y_and_z_at_300_k_w_per_m_k": [0.94, 0.828, 0.921], "by_temperature_w_per_m_k": {"100 K": 0.433, "150 K": 0.614, "200 K": 0.74, "250 K": 0.831, "300 K": 0.896, "400 K": 0.982, "500 K": 1.03, "600 K": 1.07}}, "dielectric_response": {"method": "Perturbation theory in r²SCAN+rVV10 by our DFT code, on a shifted 2×2×2 mesh, with the ions' part from the harmonic modes at Γ. One soft mode can dominate that part in a cell.", "known_error": "These weren't themselves checked against measurements. In 356 oxide cells both constants were a median 2% above those of a method in VASP, whose static constant erred by about 25% against measured oxides. That one was 1.6 to 1.8 times too high for five of nine films with much La or Zr, and only 0.4 to 0.6 of the four highest measured constants, those of Nb₂O₅, SrTa₂O₆, LaLuO₃ and a bismuth borate.", "electronic_dielectric_constant": 3.25, "static_dielectric_constant": 10.6, "mean_born_charges_e": {"Al": 2.72, "N": -2.29, "O": -1.98, "Si": 3.05, "Y": 3.69}}, "run_times": ["r²SCAN+rVV10 relaxation, perturbation theory with a field and Allen–Feldman sums in our DFT code (102 atoms): 398 s on 16 vCPUs (AMD EPYC)."]}